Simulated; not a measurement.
{"material": "amorphous SiO₂/largely crystalline HfO₂ with an oxide layer of 75% Ga and 25% Ti", "family": "dipole layers between amorphous silica and largely crystalline hafnia", "design": {"dopant": "Ga", "codopant": "Ti", "share": 25}, "added_cations_1e14_per_cm2": {"Ga": 5.44, "Ti": 1.81}, "method": "Learned potentials made this structure. NEP89 quenched the two films, and PET-MAD relaxed them, and then, with every mass set to 25 u, melted the middle of the stack at 5000 K, held it at 3200 K for 4.5 ps, cooled it to 1400 K in 9 ps and then to 100 K, and relaxed it. r²SCAN at 500 eV (PAW, Γ point, dipole correction) then relaxed it for up to 12 steps, towards 0.12 eV/Å. Atoms tagged 0 stayed where the potentials put them, and those tagged 2 moved as one body. The undoped stacks' and crystalline oxides' values were calculated beforehand in the DFT code, with the same PAW files. A threshold shift is the vacuum step of a blank, which is the same stack with a layer of HfO₂, less this stack's.", "check_against_measurements": "This method missed its check: for six elements, differences between mean shifts were 0.32 V off, where 0.25 was allowed and predicting no change gives 0.44. That supports a large change's direction, and not its size. The other quantities are unchecked. No measured shift was compared for Ga. Measured with Ti alone, in other stacks: about +0.25 V for 1 nm of its oxide (Maeng et al., Applied Physics Letters 96, 082905, 2010).", "limits": "There is no silicon channel, gate metal or fixed charge, and the layer was put at the interface by hand. The potentials have no explicit long-range electrostatics. PET-MAD's energies favour large dipoles more than r²SCAN's do, so it probably exaggerates differences between layers. The slab's free faces can set its gap. The melt's height is fixed by an assumed volume for each oxide, which the added thickness mostly repeats.", "note": "This is one small glass. Its step scatters from glass to glass by 0.6 to 1.2 V, depending on the layer, so only the mean of many is a prediction. A state's shares are as the DFT code divides it among the atoms, and another division would give other shares.", "zero_of_the_shifts": "The blank only adds HfO₂ to HfO₂, which should shift nothing, yet its vacuum step lies 0.26 ± 0.05 V from that of the stack with no layer, for an unknown cause. So the zero of these shifts is unsure by about that much, and those from the blank were mostly more negative than the measured ones.", "threshold_shift_of_all_cells_V": {"mean": 0.077, "standard_error": 0.066, "cells": 128, "mean_from_the_stack_with_no_layer": 0.342}, "r2SCAN": {"vacuum_step_hafnia_less_silica_eV": -1.017, "slab_gap_eV": 2.728, "highest_filled_state_shares": {"O": 0.96, "Si": 0.0, "Hf": 0.04, "Ga": 0.0, "Ti": 0.0}, "lowest_empty_state_shares": {"O": 0.22, "Si": 0.0, "Hf": 0.05, "Ga": 0.0, "Ti": 0.72}, "threshold_shift_V": 0.133, "largest_force_left_eV_per_angstrom": 0.096, "dopants": {"Ga": {"effective_coordination_number": 4.05, "oxygen_bond_angstrom": 1.867, "share_of_its_oxygens_on_Si": 0.16, "share_of_its_oxygens_on_Hf": 0.68}, "Ti": {"effective_coordination_number": 4.26, "oxygen_bond_angstrom": 1.882, "share_of_its_oxygens_on_Si": 0.0, "share_of_its_oxygens_on_Hf": 0.78}}, "Si_O_Si_bridges": 47, "oxygens_on_one_Si": 3, "O_O_bonds": 0}, "structure_from_the_learned_potentials": {"cell_angstrom": [10.5, 10.5, 29.0], "elements": "O Si O O O O Si O O O Si O O Si O O Si Si Si O O Si O O O Si Si O Si O O O Si O O Si Si O O Si O Si O Si O O O O Si Si O O Si O O Si O O Si O O O O O O O Si O O O Si O O O Hf O O O O O Hf O O Hf O O Hf O O O Hf O O O Hf O O O Hf O Hf O O O O O O O O O O O Hf O O Hf Hf Hf O O Hf O O Hf Hf Hf Hf Hf Hf Hf O O O Hf Hf Hf O O O O O O Hf O O Ga Ga O Ti O Ga Ga O Ga O O Ti O O Ga O O O O O", "tags": "010010001011001101110100101100110100100110001000000100100001011101101111112212221112112212212112212111222112122222112122222121222111111121111212111111111111111111111", "positions_angstrom": [[7.891, 5.193, 6.563], [9.323, 1.786, 10.624], [6.822, 0.282, 8.292], [1.609, 0.13, 8.243], [1.886, 1.624, 10.524], [0.536, 1.276, 6.121], [8.693, 3.921, 7.227], [8.406, 7.182, 8.264], [3.982, 1.304, 12.13], [0.491, 7.145, 8.156], [8.841, 4.687, 10.324], [7.801, 1.707, 10.11], [2.058, 3.404, 5.613], [9.74, 7.282, 9.202], [9.678, 6.106, 10.346], [6.983, 8.995, 10.288], [4.563, 2.6, 8.501], [2.439, 8.126, 11.59], [2.019, 5.193, 11.769], [6.329, 7.13, 11.768], [5.439, 8.671, 7.996], [9.971, 9.353, 11.357], [3.94, 5.146, 5.474], [1.858, 6.798, 5.883], [2.228, 5.348, 10.127], [4.308, 0.776, 6.172], [5.94, 5.679, 11.187], [0.955, 8.816, 11.838], [6.03, 9.64, 9.146], [7.02, 7.79, 6.09], [6.042, 10.009, 12.462], [6.77, 5.355, 15.548], [7.302, 1.797, 8.558], [9.861, 8.766, 9.847], [4.41, 7.724, 5.728], [0.564, 7.515, 6.56], [7.06, 8.569, 11.93], [9.622, 7.086, 5.932], [4.414, 2.258, 5.424], [3.142, 2.404, 11.231], [10.136, 1.531, 9.257], [1.221, 1.483, 9.045], [6.127, 2.892, 8.599], [3.434, 6.524, 6.21], [5.479, 4.721, 12.414], [3.928, 3.719, 7.547], [5.436, 10.142, 5.815], [4.317, 1.161, 7.764], [8.194, 6.815, 6.683], [3.628, 3.622, 5.958], [8.135, 2.38, 7.274], [3.531, 9.191, 12.171], [0.884, 2.815, 6.542], [3.536, 6.479, 7.82], [9.454, 3.359, 11.139], [1.424, 10.497, 6.621], [8.848, 4.271, 8.787], [2.868, 0.084, 5.885], [5.616, 8.594, 6.379], [7.777, 2.617, 14.298], [0.703, 9.109, 6.302], [2.602, 6.658, 12.322], [2.734, 3.718, 12.088], [4.84, 10.301, 10.096], [10.112, 3.799, 6.453], [4.049, 2.819, 9.989], [3.353, 6.368, 9.44], [1.507, 2.741, 8.058], [4.8, 5.89, 10.048], [8.696, 8.742, 12.163], [4.565, 10.338, 11.688], [2.872, 7.831, 10.035], [6.4, 6.228, 19.919], [2.775, 8.418, 18.956], [10.072, 0.676, 22.047], [8.325, 10.06, 21.76], [10.045, 0.79, 19.984], [6.573, 9.738, 23.572], [8.323, 7.336, 21.568], [8.32, 2.087, 21.56], [6.601, 4.16, 13.94], [6.591, 0.909, 19.773], [8.234, 5.381, 13.507], [4.821, 8.59, 23.149], [8.644, 6.146, 17.881], [7.682, 0.191, 15.648], [1.321, 8.592, 23.152], [1.321, 4.814, 21.762], [10.288, 9.46, 16.555], [4.821, 10.061, 21.757], [8.321, 3.338, 23.146], [8.284, 3.519, 17.341], [8.322, 4.811, 21.76], [9.779, 0.499, 11.541], [10.062, 4.749, 18.264], [3.073, 2.045, 23.516], [3.076, 7.296, 23.525], [4.259, 3.684, 18.435], [6.572, 5.925, 22.051], [7.806, 9.15, 18.585], [8.701, 1.966, 15.892], [10.444, 4.069, 15.374], [4.819, 4.813, 21.761], [6.568, 7.297, 23.52], [6.571, 2.046, 23.514], [3.15, 5.804, 19.874], [5.157, 0.044, 15.469], [4.818, 7.338, 21.565], [0.843, 6.213, 17.52], [4.819, 2.087, 21.56], [10.068, 2.044, 23.519], [1.321, 10.062, 21.759], [3.071, 0.676, 22.045], [1.318, 7.34, 21.57], [9.843, 6.837, 14.878], [8.061, 2.396, 19.446], [8.323, 8.59, 23.151], [9.873, 7.465, 16.756], [3.07, 9.738, 23.572], [1.318, 2.089, 21.562], [4.82, 3.338, 23.146], [10.073, 9.736, 23.576], [10.069, 7.294, 23.528], [1.138, 2.05, 19.44], [10.071, 5.928, 22.054], [9.684, 9.986, 18.534], [1.32, 3.34, 23.148], [6.573, 0.674, 22.044], [3.07, 5.928, 22.053], [6.946, 7.278, 18.222], [10.41, 5.754, 19.919], [6.468, 3.607, 19.383], [8.452, 1.065, 17.85], [6.198, 4.071, 17.082], [6.534, 10.44, 17.475], [4.828, 1.945, 19.324], [6.571, 4.486, 23.574], [5.995, 1.995, 17.266], [1.107, 0.509, 18.083], [5.186, 3.375, 15.34], [5.521, 8.608, 17.552], [10.071, 4.485, 23.576], [1.472, 7.075, 19.406], [3.069, 4.486, 23.576], [0.607, 5.072, 12.507], [4.519, 1.711, 15.902], [10.07, 5.212, 13.954], [7.842, 7.819, 16.327], [1.346, 0.071, 16.35], [7.301, 4.966, 10.67], [7.815, 6.865, 14.713], [3.757, 9.188, 17.721], [4.5, 0.365, 18.052], [6.497, 9.928, 14.407], [2.654, 1.74, 15.878], [2.986, 1.401, 19.92], [4.842, 5.206, 19.446], [9.872, 3.248, 19.622], [10.391, 8.229, 18.865], [1.247, 2.956, 15.993], [1.134, 3.328, 17.818], [2.642, 9.402, 16.239], [5.416, 5.836, 17.76], [0.106, 1.444, 15.58], [6.962, 8.269, 13.796]]}, "structure_after_r2SCAN": {"cell_angstrom": [10.5, 10.5, 29.0], "elements": "O Si O O O O Si O O O Si O O Si O O Si Si Si O O Si O O O Si Si O Si O O O Si O O Si Si O O Si O Si O Si O O O O Si Si O O Si O O Si O O Si O O O O O O O Si O O O Si O O O Hf O O O O O Hf O O Hf O O Hf O O O Hf O O O Hf O O O Hf O Hf O O O O O O O O O O O Hf O O Hf Hf Hf O O Hf O O Hf Hf Hf Hf Hf Hf Hf O O O Hf Hf Hf O O O O O O Hf O O Ga Ga O Ti O Ga Ga O Ga O O Ti O O Ga O O O O O", "tags": "010010001011001101110100101100110100100110001000000100100001011101101111112212221112112212212112212111222112122222112122222121222111111121111212111111111111111111111", "positions_angstrom": [[7.891, 5.193, 6.563], [9.32, 1.787, 10.622], [6.822, 0.282, 8.292], [1.609, 0.13, 8.243], [1.879, 1.628, 10.523], [0.536, 1.276, 6.121], [8.693, 3.921, 7.227], [8.406, 7.182, 8.264], [3.97, 1.303, 12.112], [0.491, 7.145, 8.156], [8.838, 4.693, 10.32], [7.798, 1.712, 10.109], [2.058, 3.404, 5.613], [9.74, 7.282, 9.202], [9.672, 6.113, 10.341], [7.002, 9.016, 10.27], [4.563, 2.6, 8.501], [2.436, 8.125, 11.581], [2.035, 5.196, 11.743], [6.324, 7.148, 11.7], [5.439, 8.671, 7.996], [9.968, 9.349, 11.346], [3.94, 5.146, 5.474], [1.858, 6.798, 5.883], [2.248, 5.344, 10.107], [4.308, 0.776, 6.172], [5.934, 5.705, 11.118], [0.951, 8.81, 11.838], [6.03, 9.64, 9.146], [7.02, 7.79, 6.09], [6.03, 10.046, 12.398], [6.745, 5.414, 15.398], [7.302, 1.797, 8.558], [9.867, 8.77, 9.834], [4.41, 7.724, 5.728], [0.564, 7.515, 6.56], [7.055, 8.582, 11.906], [9.622, 7.086, 5.932], [4.414, 2.258, 5.424], [3.136, 2.407, 11.224], [10.134, 1.531, 9.255], [1.221, 1.483, 9.045], [6.127, 2.892, 8.599], [3.434, 6.524, 6.21], [5.404, 4.757, 12.318], [3.928, 3.719, 7.547], [5.436, 10.142, 5.815], [4.317, 1.161, 7.764], [8.194, 6.815, 6.683], [3.628, 3.622, 5.958], [8.135, 2.38, 7.274], [3.52, 9.197, 12.157], [0.884, 2.815, 6.542], [3.536, 6.479, 7.82], [9.444, 3.36, 11.132], [1.424, 10.497, 6.621], [8.848, 4.271, 8.787], [2.868, 0.084, 5.885], [5.616, 8.594, 6.379], [7.732, 2.649, 14.13], [0.703, 9.109, 6.302], [2.613, 6.658, 12.308], [2.731, 3.718, 12.081], [4.817, 10.286, 10.071], [10.112, 3.799, 6.453], [4.046, 2.815, 9.985], [3.35, 6.38, 9.425], [1.507, 2.741, 8.058], [4.815, 5.926, 9.974], [8.694, 8.731, 12.14], [4.549, 10.342, 11.661], [2.852, 7.836, 10.025], [6.352, 6.312, 19.748], [2.701, 8.508, 18.743], [10.014, 0.787, 21.861], [8.267, 10.171, 21.574], [10.0, 0.877, 19.799], [6.515, 9.849, 23.386], [8.265, 7.448, 21.382], [8.262, 2.198, 21.374], [6.57, 4.196, 13.803], [6.54, 1.009, 19.589], [8.196, 5.417, 13.361], [4.763, 8.702, 22.963], [8.59, 6.221, 17.714], [7.632, 0.26, 15.522], [1.263, 8.704, 22.966], [1.263, 4.925, 21.576], [10.242, 9.547, 16.353], [4.763, 10.172, 21.571], [8.263, 3.449, 22.96], [8.225, 3.59, 17.163], [8.264, 4.923, 21.574], [9.776, 0.494, 11.536], [10.015, 4.837, 18.072], [3.015, 2.156, 23.33], [3.018, 7.408, 23.339], [4.217, 3.782, 18.265], [6.514, 6.036, 21.865], [7.773, 9.246, 18.434], [8.657, 2.033, 15.732], [10.376, 4.141, 15.262], [4.761, 4.924, 21.575], [6.51, 7.408, 23.334], [6.513, 2.157, 23.328], [3.096, 5.905, 19.694], [5.105, 0.127, 15.338], [4.76, 7.449, 21.379], [0.799, 6.299, 17.338], [4.761, 2.198, 21.374], [10.01, 2.155, 23.333], [1.263, 10.173, 21.574], [3.013, 0.787, 21.859], [1.26, 7.451, 21.384], [9.793, 6.884, 14.727], [8.019, 2.491, 19.27], [8.265, 8.701, 22.965], [9.833, 7.557, 16.586], [3.012, 9.85, 23.386], [1.26, 2.2, 21.376], [4.762, 3.449, 22.96], [10.015, 9.848, 23.39], [10.011, 7.406, 23.342], [1.085, 2.134, 19.247], [10.013, 6.039, 21.868], [9.656, 10.082, 18.34], [1.262, 3.451, 22.962], [6.515, 0.786, 21.858], [3.012, 6.039, 21.867], [6.923, 7.381, 18.083], [10.364, 5.834, 19.729], [6.432, 3.708, 19.199], [8.415, 1.152, 17.68], [6.155, 4.158, 16.934], [6.484, 10.535, 17.362], [4.769, 2.037, 19.154], [6.513, 4.597, 23.388], [5.927, 2.08, 17.116], [1.061, 0.608, 17.876], [5.15, 3.451, 15.188], [5.486, 8.693, 17.391], [10.013, 4.596, 23.39], [1.414, 7.16, 19.219], [3.011, 4.597, 23.39], [0.605, 5.084, 12.433], [4.468, 1.794, 15.738], [10.015, 5.259, 13.832], [7.81, 7.905, 16.181], [1.301, 0.144, 16.141], [7.292, 4.963, 10.634], [7.779, 6.898, 14.597], [3.718, 9.268, 17.525], [4.441, 0.437, 17.916], [6.453, 9.965, 14.328], [2.612, 1.823, 15.699], [2.928, 1.501, 19.739], [4.79, 5.311, 19.262], [9.827, 3.331, 19.425], [10.333, 8.313, 18.665], [1.197, 3.021, 15.827], [1.112, 3.416, 17.644], [2.599, 9.481, 16.05], [5.391, 5.937, 17.591], [0.057, 1.526, 15.398], [6.913, 8.305, 13.708]]}, "run_times": ["melt and quench of 2 cells with the learned potential PET-MAD, 64 runs (165 atoms): 2,139 to 5,651 s each on 4 vCPUs (AMD EPYC, Intel Xeon).", "r²SCAN relaxation, 128 runs (165 atoms): 107 to 778 s each on 16 vCPUs (AMD EPYC, Intel Xeon).", "HSE06 single point, 4 runs (165 atoms): 545 to 797 s each on 16 vCPUs (AMD EPYC)."]}